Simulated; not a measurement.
{"formula": "Ba2SrZn", "space_group": "P4/mmm", "property": "magnetic moments under pressure", "method": {"name": "r²SCAN, from cells of slightly less and more volume with the shape and atoms relaxed, at 0 K", "program": "dft", "known_error": "In our tests of r²SCAN on three strongly magnetic metals, the net moment's fall with pressure was within 12% of the measured one in two of them, but three times too small in YFe₂, and in 29 crystals whose d ln m/d ln V was 1 or more, another meta-GGA found no magnetic order in half, and typically differed by a factor of two in the rest."}, "notes": ["The remaining notes are on the crystal's structure and ground state.", "r²SCAN can give a metal moments that are too large, or that the real one lacks, and can choose the wrong order."], "caution": "The crystal's structure or ground state is in some doubt; see the notes after the results.", "structure": {"cell": {"a": 4.18, "c": 10.844}, "sites": [["Ba", "2g", 0, 0, 0.3245], ["Sr", "1c", 0.5, 0.5, 0], ["Zn", "1d", 0.5, 0.5, 0.5]], "relaxed_in": "r²SCAN", "starting_structure": "a calculated one from the Alexandria database"}, "values": {"log_moment_slope_with_log_volume": 0.49, "hydrostatic_bulk_modulus_GPa": 14.4}, "ground_state": {"method": "r²SCAN", "program": "dft", "energy_above_hull_meV_per_atom": 9, "magnetic_order": "ferromagnetic", "kind_of_order_is_decided_in_this_method": false}, "notes_on_the_results": {"notes": ["With 2% less and more volume (steps of 0.02 in ln V), and the shape and atoms relaxed, in the same magnetic order, the pressure changes by +0.30 and −0.28 GPa, which is a bulk modulus of 14.4 GPa. Each 1% of volume changes a by 0.29% and c by 0.41%.", "The integral of the spin density's size, which is 0.25 μB per atom, changes by −0.87% when squeezed and by +1.09% when stretched, so d ln m/d ln V is 0.49. The net moment changes by −0.001 and −0.001 μB per formula unit.", "The remaining notes are on the crystal's structure and ground state.", "The magnetic order is undecided, since no order with opposed spins was tried."]}, "run_times": {"this_property": ["r²SCAN relaxation in a fixed cell, 5 runs (4 atoms, 1,152 k-points, spin-polarised): from 25 s (1 step) to 38 s (3 steps) on 16 vCPUs (AMD EPYC), summing to 2.6 min."]}}